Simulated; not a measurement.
{"formula": "Ba3Zn3(TeO6)(PO4)2", "space_group": "P321", "property": "Seebeck coefficient against doping and temperature", "of": {"carriers": "holes"}, "method": {"name": "Boltzmann equation at a constant relaxation time, on HSE06's bands with spin–orbit coupling, as our own script fitted them to its levels and r²SCAN's", "program": "The DFT code and BoltzTraP2 26.3.1"}, "notes": ["BoltzTraP2 interpolated the bands from 42 k-points that symmetry leaves distinct, and misses further points near the edges by about 3 meV.", "Each mass is that of one parabolic band with as many holes and the same conductivity or Seebeck coefficient.", "The values without an axis are for grains of all orientations side by side.", "While one sign of carrier conducts, the coefficient depends on how the relaxation time changes with energy, and not on its length. The second set of values has scattering in proportion to the density of states, which in doped crystals missed measurements by more, nearly always falling short, and sometimes had the wrong sign.", "Doping only moves the Fermi level in the static crystal's bands, which is crude at 10²¹ per cm³. Phonon drag and polarons are left out, and whether the crystal can be so doped or so heated isn't calculated.", "The remaining notes are on the crystal's structure and ground state.", "The gap in r²SCAN is typically 20 to 30% too narrow, by our tests."], "caution": "Some of these results are doubtful; see the notes after them.", "structure": {"cell": {"a": 8.486, "c": 5.294}, "sites": [["Ba", "3e", 0.438, 0, 0], ["Zn", "3f", 0.7657, 0, 0.5], ["P", "2d", "1/3", "2/3", 0.535], ["Te", "1a", 0, 0, 0], ["O", "2d", "1/3", "2/3", 0.2463], ["O", "6g", 0.0982, 0.2164, 0.207], ["O", "6g", 0.1879, 0.7069, 0.645]], "relaxed_in": "r²SCAN", "starting_structure": "a measured one from the Crystallography Open Database"}, "values": {"net_doping_per_cm3": [1e+18, 1e+19, 1e+20, 1e+21], "seebeck_coefficient_microvolt_per_K": {"300 K": [708, 510, 312, 119], "600 K": [767, 569, 370, 173], "900 K": [799, 600, 402, 203]}, "seebeck_coefficient_with_scattering_by_density_of_states_microvolt_per_K": {"300 K": [679, 481, 282, 76], "600 K": [736, 537, 339, 140], "900 K": [773, 575, 377, 179]}, "seebeck_coefficient_by_axis_microvolt_per_K": {"a": {"300 K": [697, 498, 300, 111], "600 K": [752, 554, 355, 156], "900 K": [777, 579, 380, 179]}, "c": {"300 K": [712, 514, 316, 122], "600 K": [771, 573, 374, 177], "900 K": [804, 606, 408, 209]}}, "conductivity_over_relaxation_time_1e18_per_ohm_m_s": {"300 K": [0.0058, 0.058, 0.57, 4.9], "600 K": [0.0037, 0.037, 0.36, 3.2], "900 K": [0.0026, 0.026, 0.25, 2.3]}, "conductivity_over_relaxation_time_by_axis_1e18_per_ohm_m_s": {"a": {"300 K": [0.0021, 0.021, 0.2, 1.6], "600 K": [0.0012, 0.012, 0.12, 1.0], "900 K": [0.00078, 0.0078, 0.077, 0.67]}, "c": {"300 K": [0.013, 0.13, 1.3, 11], "600 K": [0.0086, 0.086, 0.85, 7.5], "900 K": [0.0062, 0.062, 0.61, 5.6]}}, "fermi_level_below_the_valence_band_top_eV": {"300 K": [-0.16, -0.1, -0.04, 0.04], "600 K": [-0.38, -0.26, -0.14, -0.01], "900 K": [-0.61, -0.43, -0.25, -0.06]}, "conductivity_mass_in_electron_masses": {"300 K": [4.9, 4.9, 4.9, 5.7], "600 K": [7.6, 7.7, 7.8, 8.9], "900 K": [11, 11, 11, 12]}, "seebeck_mass_in_electron_masses": {"300 K": [5.3, 5.3, 5.2, 4.5], "600 K": [4.2, 4.2, 4.1, 3.8], "900 K": [3.5, 3.5, 3.5, 3.3]}, "highest_power_factor_over_relaxation_time_1e10_W_per_m_K2_s": {"300 K": 8.2, "600 K": 9.6, "900 K": 9.5}, "doping_at_that_power_factor_per_cm3": {"300 K": 5e+20, "600 K": 8e+20, "900 K": 1e+21}, "seebeck_coefficient_at_that_power_factor_microvolt_per_K": {"300 K": 178, "600 K": 192, "900 K": 203}, "gap_of_these_bands_eV": 5.0}, "ground_state": {"method": "r²SCAN", "program": "dft", "energy_above_hull_meV_per_atom": 0, "magnetic_order": "none"}, "notes_on_the_results": {"notes": ["The bands are r²SCAN's, corrected by a fit to HSE06's own levels at 36 k-points. Near the edges the fit misses a point that is left out of it by about 3 meV, on average.", "The bands have a gap of 5.00 eV, against a gap of 3.74 eV in r²SCAN with spin–orbit coupling.", "Within 0.3 eV of their top, the valence bands have maxima at H (one valley) and at Γ (one valley, shared by 2 bands, 0.07 eV lower). Valleys with a barrier of under 15 meV between them count as one.", "The highest power factor is sought among the dopings of 10¹⁷ to 10²¹ per cm³ that give the coefficient the carriers' own sign, and leave the Fermi level within 0.5 eV of the gap. At 900 K it is still rising at one of those limits."], "on_the_method": {"known_error": "In our only tests with gaps over 1 eV in r²SCAN, on three oxides and TiCoSb, whose gaps reach 2.2 eV, it fell short of all 14 measured coefficients, typically by a third."}}, "run_times": {"this_property": ["r²SCAN+SOC single point with band energies, 4 runs (23 atoms, 36 k-points): from 22 s (bands at 3 k-points) to 76 s (bands at 60 k-points) on 16 vCPUs (AMD EPYC), summing to 2.8 min.", "Gaussian-process model of a hybrid's correction to the bands, 3 runs: 1 s each on 4 vCPUs (AMD EPYC), summing to 3 s.", "HSE06+SOC single point with band energies, 4 runs (23 atoms, 16 k-points, light settings): from 3.2 min (bands at 6 k-points) to 4.9 min (bands at 9 k-points) on 32 vCPUs (AMD EPYC), summing to 16 min.", "BoltzTraP2, band interpolation and Boltzmann transport (23 atoms, 26 bands, 42 irreducible k-points): 6 s on 4 vCPUs (AMD EPYC).", "BoltzTraP2, band interpolation and search for valleys (23 atoms, 26 bands, 42 irreducible k-points): 2 s on 4 vCPUs (AMD EPYC).", "Together these used 9.3 vCPU-hours."]}}